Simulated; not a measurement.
{"material": "amorphous SiO₂/largely crystalline HfO₂ with an oxide layer of 75% Be and 25% Ta", "family": "dipole layers between amorphous silica and largely crystalline hafnia", "design": {"dopant": "Be", "codopant": "Ta", "share": 25}, "added_cations_1e14_per_cm2": {"Be": 5.44, "Ta": 1.81}, "method": "Learned potentials made this structure. NEP89 quenched the two films, and PET-MAD relaxed them, and then, with every mass set to 25 u, melted the middle of the stack at 5000 K, held it at 3200 K for 4.5 ps, cooled it to 1400 K in 9 ps and then to 100 K, and relaxed it. r²SCAN at 500 eV (PAW, Γ point, dipole correction) then relaxed it for up to 12 steps, towards 0.12 eV/Å. Atoms tagged 0 stayed where the potentials put them, and those tagged 2 moved as one body. The undoped stacks' and crystalline oxides' values were calculated beforehand in the DFT code, with the same PAW files. A threshold shift is the vacuum step of a blank, which is the same stack with a layer of HfO₂, less this stack's.", "check_against_measurements": "This method missed its check: for six elements, differences between mean shifts were 0.32 V off, where 0.25 was allowed and predicting no change gives 0.44. That supports a large change's direction, and not its size. The other quantities are unchecked. No measured shift was compared for Be.", "limits": "There is no silicon channel, gate metal or fixed charge, and the layer was put at the interface by hand. The potentials have no explicit long-range electrostatics. PET-MAD's energies favour large dipoles more than r²SCAN's do, so it probably exaggerates differences between layers. The slab's free faces can set its gap. The melt's height is fixed by an assumed volume for each oxide, which the added thickness mostly repeats.", "note": "This is one small glass. Its step scatters from glass to glass by 0.6 to 1.2 V, depending on the layer, so only the mean of many is a prediction. A state's shares are as the DFT code divides it among the atoms, and another division would give other shares.", "zero_of_the_shifts": "The blank only adds HfO₂ to HfO₂, which should shift nothing, yet its vacuum step lies 0.26 ± 0.05 V from that of the stack with no layer, for an unknown cause. So the zero of these shifts is unsure by about that much, and those from the blank were mostly more negative than the measured ones.", "threshold_shift_of_all_cells_V": {"mean": 0.172, "standard_error": 0.075, "cells": 128, "mean_from_the_stack_with_no_layer": 0.437}, "r2SCAN": {"vacuum_step_hafnia_less_silica_eV": -3.449, "slab_gap_eV": 2.941, "highest_filled_state_shares": {"O": 0.95, "Si": 0.03, "Hf": 0.0, "Be": 0.01, "Ta": 0.0}, "lowest_empty_state_shares": {"O": 0.39, "Si": 0.0, "Hf": 0.61, "Be": 0.0, "Ta": 0.0}, "threshold_shift_V": 1.521, "largest_force_left_eV_per_angstrom": 0.089, "dopants": {"Be": {"effective_coordination_number": 3.05, "oxygen_bond_angstrom": 1.563, "share_of_its_oxygens_on_Si": 0.5, "share_of_its_oxygens_on_Hf": 0.43}, "Ta": {"effective_coordination_number": 4.2, "oxygen_bond_angstrom": 1.88, "share_of_its_oxygens_on_Si": 0.33, "share_of_its_oxygens_on_Hf": 0.67}}, "Si_O_Si_bridges": 43, "oxygens_on_one_Si": 10, "O_O_bonds": 0}, "structure_from_the_learned_potentials": {"cell_angstrom": [10.5, 10.5, 28.0], "elements": "O O O O Si O O Si Si Si O O Si O O O O Si Si O O O O O Si Si O Si O O O O O Si Si Si O Si Si Si Si O O O O O O Si O O O O O O O O O O Si Si Si O O Si O O Si O O O Si O O O O O Hf O O Hf O O O O Hf O O O O O O O Hf O Hf O Hf O O Hf O O Hf Hf Hf Hf O Hf Hf O O Hf O O Hf O O O O O O Hf Hf O Hf O O O O O Hf Hf Hf O O Hf O Hf O O Hf O O O Be O O Be O Ta Be Ta O Be O Be O Be O O O O O", "tags": "1011010000011000100100010110010101111111100011011001010111101110100100012111122221221221111122111222111211122112121221212111211212122222122112221111111111111111111", "positions_angstrom": [[2.546, 6.915, 10.016], [8.428, 9.501, 7.361], [1.281, 2.47, 9.54], [2.633, 5.166, 13.867], [6.46, 1.243, 5.884], [6.973, 6.737, 11.699], [7.334, 5.438, 5.601], [0.918, 10.482, 6.398], [5.293, 10.36, 8.129], [8.407, 6.592, 6.06], [3.147, 2.494, 5.967], [7.915, 5.076, 13.721], [6.528, 7.982, 10.844], [2.041, 4.934, 5.938], [6.105, 4.55, 7.851], [6.341, 0.931, 7.477], [5.119, 10.454, 9.71], [0.314, 2.493, 8.211], [7.405, 8.448, 8.056], [1.882, 9.695, 10.068], [0.814, 1.424, 7.121], [8.409, 8.034, 5.229], [5.873, 8.886, 7.668], [4.561, 5.155, 10.075], [0.693, 5.272, 6.805], [5.118, 10.329, 11.331], [6.112, 3.33, 14.426], [3.574, 0.929, 6.013], [9.287, 2.164, 8.604], [5.431, 2.809, 9.657], [3.861, 0.274, 7.488], [3.719, 9.853, 11.945], [2.281, 0.068, 5.5], [0.544, 9.414, 9.201], [3.671, 6.379, 13.716], [1.463, 4.073, 13.543], [5.766, 3.857, 18.797], [0.997, 6.604, 9.606], [9.121, 1.347, 10.003], [7.333, 3.615, 13.351], [2.116, 9.946, 11.663], [7.872, 6.982, 7.552], [10.147, 10.115, 5.45], [5.003, 0.852, 5.214], [6.276, 9.298, 11.78], [0.066, 7.935, 9.568], [0.218, 3.897, 7.47], [6.336, 2.284, 10.885], [1.669, 0.982, 11.84], [9.927, 5.966, 6.034], [1.153, 6.205, 8.033], [5.095, 7.672, 10.11], [7.592, 0.254, 5.224], [6.122, 0.052, 14.494], [3.555, 4.084, 7.978], [7.558, 1.349, 10.36], [0.926, 7.922, 15.363], [6.893, 3.507, 11.807], [1.029, 2.286, 11.163], [6.264, 4.364, 6.219], [4.003, 6.583, 10.574], [9.872, 10.435, 9.712], [0.325, 5.666, 10.706], [4.898, 4.13, 8.892], [9.893, 2.122, 11.223], [6.743, 2.852, 5.77], [3.355, 4.049, 6.352], [1.696, 3.454, 12.051], [0.94, 9.397, 7.602], [4.732, 4.597, 5.664], [8.635, 9.6, 5.752], [7.537, 8.449, 9.657], [4.533, 9.525, 20.97], [0.74, 7.595, 18.363], [5.636, 9.395, 17.052], [8.398, 4.258, 19.17], [9.365, 4.683, 17.185], [7.302, 0.779, 22.73], [2.004, 9.524, 20.764], [0.762, 2.526, 22.352], [7.302, 7.781, 22.742], [0.565, 4.726, 18.326], [7.302, 4.274, 22.736], [4.859, 4.28, 22.779], [4.335, 10.454, 15.558], [4.858, 7.774, 22.781], [4.537, 2.528, 20.965], [6.16, 7.782, 19.015], [8.391, 0.786, 19.15], [4.833, 1.477, 16.566], [2.988, 4.131, 19.098], [3.11, 9.111, 16.816], [6.007, 2.526, 22.359], [9.78, 9.525, 20.973], [4.238, 2.431, 18.145], [8.642, 6.494, 17.979], [7.309, 2.558, 18.594], [4.86, 0.778, 22.781], [7.253, 6.034, 20.781], [6.006, 9.525, 22.362], [5.861, 1.13, 18.889], [8.512, 9.211, 17.64], [9.566, 0.546, 17.415], [0.757, 6.026, 22.355], [1.175, 2.724, 18.715], [1.906, 9.706, 18.544], [9.104, 0.04, 15.311], [3.419, 7.776, 21.25], [6.001, 6.027, 22.362], [3.12, 7.762, 14.433], [1.324, 3.097, 14.788], [8.666, 7.778, 21.263], [0.562, 0.779, 18.929], [7.252, 9.527, 20.777], [6.902, 5.776, 18.68], [4.536, 6.028, 20.962], [10.114, 4.28, 22.783], [9.711, 5.979, 15.73], [2.055, 7.779, 22.728], [4.292, 3.931, 16.558], [9.782, 6.029, 20.969], [2.068, 6.026, 18.611], [6.824, 9.787, 18.644], [3.205, 0.758, 19.093], [3.422, 4.277, 21.247], [5.763, 6.228, 17.051], [7.383, 4.229, 16.808], [2.009, 2.528, 20.764], [3.258, 7.836, 19.165], [2.055, 4.273, 22.721], [4.596, 7.785, 17.608], [3.424, 0.776, 21.247], [8.67, 4.278, 21.262], [10.115, 0.777, 22.782], [9.784, 2.53, 20.969], [0.76, 9.524, 22.354], [2.26, 2.317, 17.181], [8.672, 0.777, 21.259], [2.055, 0.774, 22.718], [3.972, 6.638, 12.186], [10.0, 7.886, 16.832], [2.006, 6.032, 20.768], [10.113, 7.774, 22.786], [7.257, 2.532, 20.775], [10.333, 5.925, 12.105], [9.383, 6.853, 12.947], [7.58, 1.462, 16.8], [9.548, 5.774, 14.128], [5.031, 5.96, 14.514], [5.668, 4.674, 15.743], [2.41, 7.742, 15.916], [7.617, 1.022, 14.964], [9.859, 2.633, 17.5], [7.968, 6.369, 12.704], [1.378, 8.959, 12.676], [2.125, 2.07, 15.541], [0.095, 4.91, 13.329], [1.573, 8.326, 13.996], [2.971, 6.572, 16.916], [5.453, 1.334, 11.853], [2.754, 0.81, 14.966], [8.286, 2.346, 13.777], [0.511, 9.736, 17.054]]}, "structure_after_r2SCAN": {"cell_angstrom": [10.5, 10.5, 28.0], "elements": "O O O O Si O O Si Si Si O O Si O O O O Si Si O O O O O Si Si O Si O O O O O Si Si Si O Si Si Si Si O O O O O O Si O O O O O O O O O O Si Si Si O O Si O O Si O O O Si O O O O O Hf O O Hf O O O O Hf O O O O O O O Hf O Hf O Hf O O Hf O O Hf Hf Hf Hf O Hf Hf O O Hf O O Hf O O O O O O Hf Hf O Hf O O O O O Hf Hf Hf O O Hf O Hf O O Hf O O O Be O O Be O Ta Be Ta O Be O Be O Be O O O O O", "tags": "1011010000011000100100010110010101111111100011011001010111101110100100012111122221221221111122111222111211122112121221212111211212122222122112221111111111111111111", "positions_angstrom": [[2.537, 6.912, 9.997], [8.428, 9.501, 7.361], [1.296, 2.45, 9.525], [2.555, 5.179, 13.82], [6.46, 1.243, 5.884], [6.904, 6.702, 11.667], [7.334, 5.438, 5.601], [0.918, 10.482, 6.398], [5.293, 10.36, 8.129], [8.407, 6.592, 6.06], [3.147, 2.494, 5.967], [7.853, 4.99, 13.675], [6.506, 7.967, 10.812], [2.041, 4.934, 5.938], [6.105, 4.55, 7.851], [6.341, 0.931, 7.477], [5.103, 10.448, 9.713], [0.314, 2.493, 8.211], [7.405, 8.448, 8.056], [1.902, 9.69, 10.05], [0.814, 1.424, 7.121], [8.409, 8.034, 5.229], [5.873, 8.886, 7.668], [4.568, 5.141, 10.089], [0.693, 5.272, 6.805], [5.107, 10.316, 11.325], [6.098, 3.16, 14.305], [3.574, 0.929, 6.013], [9.287, 2.164, 8.604], [5.406, 2.78, 9.625], [3.861, 0.274, 7.488], [3.71, 9.864, 11.975], [2.281, 0.068, 5.5], [0.556, 9.406, 9.192], [3.64, 6.342, 13.644], [1.437, 4.037, 13.473], [5.682, 3.713, 18.643], [0.992, 6.6, 9.591], [9.127, 1.33, 9.984], [7.336, 3.514, 13.256], [2.108, 9.936, 11.641], [7.872, 6.982, 7.552], [10.147, 10.115, 5.45], [5.003, 0.852, 5.214], [6.248, 9.266, 11.773], [0.07, 7.934, 9.582], [0.218, 3.897, 7.47], [6.335, 2.239, 10.817], [1.636, 0.959, 11.84], [9.927, 5.966, 6.034], [1.153, 6.205, 8.033], [5.078, 7.676, 10.066], [7.592, 0.254, 5.224], [6.025, -0.059, 14.355], [3.555, 4.084, 7.978], [7.56, 1.293, 10.334], [0.875, 7.782, 15.241], [6.916, 3.474, 11.713], [1.03, 2.263, 11.133], [6.264, 4.364, 6.219], [3.997, 6.58, 10.525], [9.888, 10.425, 9.712], [0.325, 5.632, 10.67], [4.898, 4.13, 8.892], [9.895, 2.125, 11.198], [6.743, 2.852, 5.77], [3.355, 4.049, 6.352], [1.733, 3.437, 11.995], [0.94, 9.397, 7.602], [4.732, 4.597, 5.664], [8.635, 9.6, 5.752], [7.541, 8.446, 9.661], [4.432, 9.369, 20.804], [0.659, 7.454, 18.205], [5.539, 9.242, 16.883], [8.319, 4.11, 19.018], [9.285, 4.557, 17.044], [7.201, 0.622, 22.563], [1.903, 9.367, 20.597], [0.661, 2.369, 22.186], [7.2, 7.625, 22.575], [0.476, 4.59, 18.175], [7.2, 4.118, 22.569], [4.757, 4.123, 22.612], [4.214, 10.266, 15.35], [4.757, 7.617, 22.614], [4.436, 2.371, 20.798], [6.056, 7.643, 18.865], [8.288, 0.643, 18.99], [4.679, 1.274, 16.413], [2.896, 3.986, 18.942], [3.003, 8.98, 16.716], [5.906, 2.37, 22.192], [9.679, 9.368, 20.806], [4.146, 2.268, 17.969], [8.561, 6.358, 17.866], [7.22, 2.418, 18.426], [4.759, 0.622, 22.614], [7.152, 5.878, 20.614], [5.904, 9.369, 22.195], [5.768, 0.989, 18.716], [8.416, 9.074, 17.502], [9.465, 0.417, 17.245], [0.655, 5.87, 22.188], [1.068, 2.577, 18.554], [1.8, 9.565, 18.379], [9.002, -0.11, 15.172], [3.318, 7.619, 21.083], [5.9, 5.87, 22.195], [3.133, 7.738, 14.39], [1.316, 3.039, 14.701], [8.565, 7.621, 21.097], [0.458, 0.64, 18.772], [7.15, 9.371, 20.61], [6.812, 5.628, 18.52], [4.435, 5.871, 20.795], [10.013, 4.123, 22.616], [9.61, 5.892, 15.618], [1.954, 7.622, 22.561], [4.233, 3.764, 16.376], [9.681, 5.873, 20.802], [1.982, 5.876, 18.443], [6.718, 9.646, 18.468], [3.109, 0.605, 18.944], [3.321, 4.12, 21.08], [5.67, 6.073, 16.915], [7.305, 4.109, 16.688], [1.907, 2.372, 20.597], [3.18, 7.66, 19.016], [1.954, 4.116, 22.554], [4.519, 7.635, 17.457], [3.322, 0.62, 21.08], [8.568, 4.122, 21.095], [10.014, 0.621, 22.615], [9.683, 2.373, 20.802], [0.659, 9.367, 22.187], [2.161, 2.164, 17.035], [8.571, 0.621, 21.092], [1.954, 0.617, 22.551], [3.944, 6.651, 12.136], [9.905, 7.762, 16.679], [1.904, 5.876, 20.602], [10.012, 7.618, 22.619], [7.156, 2.375, 20.608], [10.296, 5.867, 12.043], [9.321, 6.768, 12.875], [7.486, 1.338, 16.627], [9.478, 5.675, 14.026], [5.004, 5.851, 14.39], [5.612, 4.527, 15.584], [2.339, 7.627, 15.814], [7.535, 0.9, 14.787], [9.755, 2.501, 17.364], [7.909, 6.294, 12.633], [1.361, 8.911, 12.614], [2.063, 1.939, 15.398], [0.039, 4.819, 13.259], [1.545, 8.276, 13.921], [2.891, 6.424, 16.765], [5.469, 1.32, 11.837], [2.626, 0.647, 14.828], [8.3, 2.259, 13.68], [0.408, 9.598, 16.902]]}, "run_times": ["melt and quench of 2 cells with the learned potential PET-MAD, 64 runs (163 atoms): 3,108 to 7,064 s each on 4 vCPUs (AMD EPYC).", "r²SCAN relaxation, 128 runs (163 atoms): 104 to 1,560 s each on 16 vCPUs (AMD EPYC, Intel Xeon).", "HSE06 single point, 4 runs (163 atoms): 369 to 661 s each on 16 vCPUs (AMD EPYC, Intel Xeon)."]}